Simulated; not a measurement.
{"formula": "SbSCl9", "space_group": "R-3m", "property": "spin–orbit splittings at the band edges", "method": {"name": "r²SCAN with spin–orbit coupling", "program": "dft", "known_error": "In our tests on 11 semiconductors with no atom heavier than tellurium, r²SCAN's split-off energies were typically 5% under the measured ones (in Carrier and Wei, arXiv:cond-mat/0403409), while its gaps are usually too narrow, and its spin splittings have had only one test against measurement (Sakano et al., arXiv:1205.3005)."}, "notes": ["The bands, and so the gap, were made self-consistent with spin–orbit coupling, with no atom moved.", "The crystal has an inversion, which with time reversal keeps every level twofold, so no band's spins are split.", "Coordinates of k are in the reciprocal axes of the conventional cell.", "The remaining notes are on the crystal's structure and ground state.", "In a crystal of molecules, the gap in r²SCAN+rVV10 was typically 35 to 45% narrower than by G₀W₀ in our tests."], "values": {"r²SCAN_gap_without_the_coupling_eV": 2.11, "r²SCAN_gap_with_the_coupling_eV": 2.11, "valence_top_at": "Γ", "conduction_bottom_at": "zone-boundary point k = (0, 0, 1.5)", "valence_split_off_energy_eV": 0.073, "valence_spin_splitting_meV": 0, "valence_spin_splitting_coefficient_α_eV_Å": 0, "conduction_spin_splitting_meV": 0, "conduction_spin_splitting_coefficient_α_eV_Å": 0}, "structure": {"cell": {"a": 10.504, "c": 18.16}, "sites": [["Sb", "3a", 0, 0, 0], ["Sb", "3b", 0, 0, 0.5], ["S", "6c", 0, 0, 0.2075], ["Cl", "18h", 0.0994, 0.9006, 0.746], ["Cl", "18h", 0.108, 0.892, 0.0754], ["Cl", "18h", 0.1074, 0.8926, 0.4242]], "relaxed_in": "r²SCAN+rVV10", "starting_structure": "a calculated one from the Materials Project"}, "ground_state": {"method": "r²SCAN+rVV10", "program": "dft", "energy_above_hull_meV_per_atom": 0, "magnetic_order": "none"}, "notes_on_the_results": {"notes": ["Without the coupling, the valence edge at Γ has three levels within 139 meV. With it, the second pair of levels there lies 117 meV lower than the first, and the third 175 meV lower. That fits one threefold level which the crystal field has split, with a split-off energy of 73 meV, though the levels' orbitals weren't examined.", "Without the coupling, the conduction edge at the zone-boundary point k = (0, 0, 1.5) has three levels within 275 meV. With it, the second pair of levels there lies 209 meV higher than the first, and the third 272 meV higher. The closest fit to one threefold level has a split-off energy of under 1 meV. That doesn't count as a value, since unrelated levels can fit so small an energy by chance."]}, "run_times": {"this_property": ["r²SCAN single point, 2 runs (22 atoms): 16 s (3×3×3 k-mesh) and 26 s (72 k-points) on 4 vCPUs (AMD EPYC).", "r²SCAN single point with band energies, 2 runs (22 atoms, 3×3×3 k-mesh): 8 s (bands at 16 k-points) and 10 s (bands at 27 k-points) on 16 vCPUs (AMD EPYC).", "r²SCAN+SOC single point with band energies (22 atoms, 3×3×3 k-mesh, with a search for the band edges over many further k-points): 14 s on 16 vCPUs (AMD EPYC).", "Together these used 11 vCPU-minutes."]}}